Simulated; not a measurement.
{"material": "amorphous Al₄₃B₃₁Si₁₈Ba₈ oxynitride with 34% N", "nominal_atomic_percent": {"Al": 18.5, "B": 13.33, "Ba": 3.44, "N": 19.38, "O": 37.61, "Si": 7.74}, "how_its_cells_were_made": "The learned potential PET-MAD-S 1.6 cooled 6 melts of about 98 atoms (starting temperature 3800 to 4400 K) at 100 to 120 K/ps, with its pressure corrected to DFT's, to 45% of their starting temperature, and then to 300 K in a few ps. VASP, in r²SCAN+rVV10 without spin, then relaxed each glass's atoms and volume at 0 K. Springs kept the hot anions from pairing. So fast a quench leaves more disorder than a real glass has, and the composition may really crystallise or unmix.", "caution": "Some of these results are doubtful; see the notes after them.", "cells": 6, "density": {"method": "The volume that VASP's r²SCAN+rVV10 gave after the learned potential's quench.", "known_error": "It was 4% from the measured density (root mean square) in 45 oxide glasses and dense films.", "g_per_cm3": 3.07}, "thermal_conductivity": {"method": "Calculated by the harmonic theory of Allen and Feldman, in r²SCAN+rVV10 without spin, by our plane-wave PAW DFT code. That relaxed each cell's atoms again at its volume, to 0.003 eV/Å, and found its force constants by perturbation theory, at 500 eV and Γ. They were interpolated to 4×4×4 wavevectors, with the long-ranged forces of the Born charges. A mode's diffusivity sums its couplings to the others by the heat flux, and we gave that sum's delta function a Gaussian's standard deviation of 1.7 to 1.8 meV, which is four spacings of the lower half of the modes. The modes have Bose–Einstein statistics, and the structure is frozen at every temperature. Anharmonicity, the long free paths of sound waves, any electrons' heat and a film's interfaces are left out.", "known_error": "It usually reads low, and it failed its check on films. For about 55 bulk oxide glasses at room temperature, it gave a median 0.8 of the measured value, and 0.65 to 1.1 for eight in ten. About a quarter of those were measured as diffusivities, which we multiplied by our own heat capacities. For 19 oxide and nitride films the median was 0.8 too, but that range was 0.5 to 1.6, and it predicted the changes between one laboratory's films no better than assuming none. In–Zn and In–Ga–Zn oxides read 0.45 to 0.75, and no oxide of Hf or Zr could be checked. Other temperatures are nearly unchecked, and the cold values can be much lower still, as Si₃N₄'s was at 100 K.", "numerical_tests": "In tests on three to fourteen oxide cells each, other k-points, a higher cutoff or HSE06 moved the value at 300 K by under 2%. Twice the atoms moved Al₂O₃'s by 2%, and SiO₂'s by −1 ± 8%. VASP's force constants, with our own sum, agreed within 3% in two cells.", "at_300_k_w_per_m_k": 0.92, "its_standard_error_over_the_cells": 0.02, "by_cell_at_300_k_w_per_m_k": {"1": 0.947, "2": 0.963, "3": 0.962, "4": 0.852, "5": 0.914, "6": 0.88}, "thermal_diffusivity_at_300_k_mm2_per_s": 0.448, "by_temperature_w_per_m_k": {"100 K": 0.396, "150 K": 0.593, "200 K": 0.737, "250 K": 0.842, "300 K": 0.92, "400 K": 1.02, "500 K": 1.08, "600 K": 1.12}}, "minimum_thermal_conductivity": {"method": "Cahill and Pohl's formula, for comparison, with the speeds of sound from Voigt's averages of VASP's r²SCAN+rVV10 elastic constants. For those a learned potential proposed how the ions follow a strain.", "known_error": "For about 75 oxides and nitrides, the value at 300 K was a median 1.0 times the measured one, and 0.7 to 1.6 for eight in ten. Such cells' Young's moduli average about a fifth under the measured ones, so the speeds are probably a tenth low.", "longitudinal_and_transverse_speeds_km_per_s": [6.95, 3.84], "at_300_k_w_per_m_k": 1.3, "at_high_temperature_w_per_m_k": 1.6}, "thermodynamics": {"method": "Our harmonic sums over the same r²SCAN+rVV10 modes of our DFT code, at constant volume.", "known_error": "They weren't checked against measurements. They leave out anharmonicity, expansion, the glass transition and the configurational entropy.", "heat_capacity_j_per_g_k": {"100 K": 0.223, "150 K": 0.359, "200 K": 0.48, "250 K": 0.584, "300 K": 0.67, "400 K": 0.799, "500 K": 0.886, "600 K": 0.945}, "vibrational_entropy_at_300_k_j_per_k_and_mole_of_atoms": 13.4, "zero_point_energy_mev_per_atom": 105.0}, "vibrations": {"method": "Our sums over the same harmonic r²SCAN+rVV10 modes and Allen–Feldman diffusivities of our DFT code, with the cells pooled. A participation ratio is 1 where all atoms share a mode's energy equally.", "known_error": "They weren't checked against measurements. In four cells of various glasses, VASP's wavenumbers agreed within about 5 cm⁻¹ (root mean square). So small a cell describes the lowest band poorly, and overstates a localised mode's participation ratio.", "columns": ["per cent of the modes", "their mean diffusivity in mm²/s", "per cent of the conductivity at 300 K", "their mean participation ratio at Γ", "per cent of the infrared intensity at Γ, by the Born charges of every cell"], "by_wavenumber_per_cm": {"0 to 100": [5.1, 0.617, 11.9, 0.1, 0.7], "100 to 200": [10.7, 0.605, 23.4, 0.4, 1.3], "200 to 300": [12.3, 0.581, 23.9, 0.43, 2.3], "300 to 400": [11.7, 0.477, 16.9, 0.44, 4.5], "400 to 500": [9.7, 0.38, 9.7, 0.41, 5.9], "500 to 600": [8.6, 0.307, 5.7, 0.36, 6.9], "600 to 700": [9.4, 0.235, 3.9, 0.31, 9.9], "700 to 800": [8.7, 0.194, 2.4, 0.27, 10.6], "800 to 900": [5.7, 0.144, 0.9, 0.15, 10.3], "900 to 1000": [4.6, 0.123, 0.5, 0.13, 8.1], "1000 to 1100": [4.6, 0.129, 0.4, 0.12, 8.7], "1100 to 1200": [2.5, 0.098, 0.1, 0.08, 6.2], "1200 to 1300": [2.1, 0.111, 0.1, 0.07, 7.8], "1300 to 1400": [2.0, 0.129, 0.1, 0.06, 7.3], "1400 to 1500": [1.4, 0.133, 0.0, 0.05, 5.2], "1500 to 1600": [0.3, 0.034, 0.0, 0.03, 1.1], "1700 to 1800": [0.1, 0.023, 0.0, 0.02, 0.3], "1800 to 1900": [0.1, 0.035, 0.0, 0.02, 0.6], "1900 to 2000": [0.2, 0.082, 0.0, 0.03, 2.2]}}, "dielectric_response": {"method": "Perturbation theory in r²SCAN+rVV10 by our DFT code, on a shifted 2×2×2 mesh, with the ions' part from the harmonic modes at Γ. One soft mode can dominate that part in a cell, so these are medians over every cell.", "known_error": "These weren't themselves checked against measurements. In 356 oxide cells both constants were a median 2% above those of a method in VASP, whose static constant erred by about 25% against measured oxides. That one was 1.6 to 1.8 times too high for five of nine films with much La or Zr, and only 0.4 to 0.6 of the four highest measured constants, those of Nb₂O₅, SrTa₂O₆, LaLuO₃ and a bismuth borate.", "electronic_dielectric_constant": 3.07, "static_dielectric_constant": 8.4, "mean_born_charges_e": {"Al": 2.73, "B": 1.96, "Ba": 2.68, "N": -2.12, "O": -1.85, "Si": 3.19}}, "notes_on_the_results": {"caution": ["In these cells, as last relaxed in r²SCAN+rVV10 by our DFT code, boron has only two neighbours within 2 Å at 8 of 78 sites. The learned potential's fast quench often leaves such atoms, which a real glass needn't have. In r²SCAN+rVV10, cells with them typically have a harmonic mode at 1,800 to 2,100 cm⁻¹, which cells without them lack."]}, "run_times": ["r²SCAN+rVV10 relaxation, perturbation theory with a field and Allen–Feldman sums in our DFT code, 6 runs (97 to 98 atoms): 329 to 404 s each on 16 vCPUs (AMD EPYC)."]}